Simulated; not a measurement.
{"formula": "AuIn2", "space_group": "Fm-3m", "property": "sound speeds, the Debye temperature, and rough estimates of the thermal conductivity", "method": {"name": "Christoffel's equation for sound, starting from the crystal as relaxed in r²SCAN", "program": "dft", "run_in": "r²SCAN", "by_quantity": ["Debye temperature, longitudinal speed of sound, transverse speed of sound: r²SCAN, from the elastic constants"], "in_general": "The elastic constants, from strained cells in the ground state's own method, give the speeds and the Debye temperature. Cahill's model gives the conductivity of a glass, and Slack's formula a rough one for the crystal, with no scattering calculated and the anharmonicity guessed from Poisson's ratio. In our test on 51 measured crystals, with r²SCAN's elastic constants, Slack's was typically off by a factor of 2.6, either way. The ground state's own program gives the stresses. Our own scripts fit the elastic constants to them, and apply the published formulas."}, "values": {"longitudinal_sound_speed_of_a_polycrystal_in_km/s": 3.11, "shear_sound_speed_of_a_polycrystal_in_km/s": 1.48, "Debye_mean_of_the_sound_speeds_in_km/s": 1.66, "highest_sound_speed_in_any_direction_in_km/s": 3.18, "lowest_sound_speed_in_any_direction_in_km/s": 1.35, "acoustic_impedance_of_a_polycrystal_in_MRayl": 31.1, "Debye_temperature_from_the_elastic_constants_in_K": 172, "least_lattice_thermal_conductivity_at_300_K_by_Cahill's_model_in_W/(m_K)": 0.4, "lattice_thermal_conductivity_at_300_K_by_Slack's_formula_in_W/(m_K)": null}, "structure": {"cell": {"a": 6.571}, "sites": [["Au", "4a", 0, 0, 0], ["In", "8c", 0.25, 0.25, 0.25]], "relaxed_in": "r²SCAN", "starting_structure": "a measured one from the Crystallography Open Database"}, "notes_on_the_results": {"notes": ["Sound, from the elastic constants by the DFT code's r²SCAN: in a polycrystal 3.11 km/s lengthwise and 1.48 in shear, from a bulk modulus of 67.7 GPa, a shear modulus of 21.9 GPa and a density of 9.99 g/cm³. Its acoustic impedance is 31.1 MRayl.", "The three waves' speeds in km/s are 3.03, 1.58 and 1.58 along a. Over all directions they range from 1.35 to 3.18.", "Debye temperature: 172 K, from a mean speed of 1.66 km/s, which is over the single crystal's directions and weights the slowest waves most.", "Cahill's model gives 0.40 W/(m K) at 300 K for the conductivity that its lattice would have as a glass, which is roughly the least that it could have.", "In r²SCAN it is a metal, whose electrons carry and scatter heat, so Slack's estimate is left out."]}, "run_times": {"this_calculation": ["r²SCAN relaxation in a fixed cell for the elastic constants, 2 runs (3 atoms, 16×16×16 k-mesh, 3 steps): 32 to 41 s each on 16 vCPUs (AMD EPYC)."]}}